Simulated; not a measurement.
{"formula": "B4C", "space_group": "Cm", "property": "relaxed structure and ground state", "method": {"name": "SCAN", "program": "VASP 6.6.1", "in_general": "The crystal is relaxed with density functional theory in VASP, a plane-wave PAW code, using SCAN, a meta-GGA functional, with spin. DFT starts from a learned potential's guess (PET-MAD or PET-OMat) where that lies near the starting structure, and from the starting structure too where the guess goes far. A few collinear magnetic orders are tried wherever a moment survives, and the relaxation keeps the starting symmetry unless such an order lowers it. All this is at 0 K, for perfectly ordered crystals, without zero-point energy, spin–orbit coupling, a Hubbard U or long-range dispersion forces. VASP gives the energies, forces and stresses, and our own optimiser moves the atoms and the cell, with the stress corrected for the finite cutoff.", "caveats": ["Real boron carbide has mostly B₁₁C icosahedra and C–B–C chains, and is rhombohedral because the C takes different places in different icosahedra. In this ordered monoclinic model it always takes the same."]}, "structure": {"cell": {"a": 8.732, "b": 5.583, "c": 5.034, "beta": 118.8}, "sites": [["B", "2a", 0, 0, 0], ["B", "2a", 0.1854, 0, 0.6566], ["B", "2a", 0.3836, 0, 0.6308], ["B", "2a", 0.6941, 0, 0.8086], ["B", "4b", 0.0247, 0.1626, 0.3236], ["B", "4b", 0.1328, 0.2567, 0.1187], ["B", "4b", 0.251, 0.2542, 0.5138], ["B", "4b", 0.357, 0.1611, 0.3043], ["C", "2a", 0.1966, 0, 0.9939], ["C", "2a", 0.573, 0, 0.9234], ["C", "2a", 0.8176, 0, 0.7007]], "relaxed_in": "SCAN", "starting_structure": "a calculated one from the Materials Project", "before_relaxation": {"space_group": "Cm", "cell": {"a": 8.755, "b": 5.594, "c": 5.046, "beta": 118.8}, "sites": [["B", "2a", 0, 0, 0], ["B", "2a", 0.1852, 0, 0.6566], ["B", "2a", 0.3833, 0, 0.631], ["B", "2a", 0.6939, 0, 0.8082], ["B", "4b", 0.0248, 0.1625, 0.3239], ["B", "4b", 0.1327, 0.2569, 0.1184], ["B", "4b", 0.2509, 0.2544, 0.5141], ["B", "4b", 0.3566, 0.161, 0.3039], ["C", "2a", 0.1964, 0, 0.9943], ["C", "2a", 0.5729, 0, 0.9228], ["C", "2a", 0.8176, 0, 0.7012]]}}, "values": {"volume_Å3_per_atom": 7.17, "density_g_per_cm3": 2.56, "formation_energy_eV_per_atom": -0.129, "band_gap_eV": 3.24, "least_direct_gap_eV": 3.59, "magnetic_order": "none"}, "notes_on_the_results": {"notes": ["Relaxed B₄C: space group Cm, 15 atoms in the primitive cell, 7.17 Å³ per atom, 2.56 g/cm³", "Neighbours: B1 and B6 have 2 C at 1.58 to 1.76 Å and 4 B at 1.74 to 1.80 Å. B2, B3 and B7 have 1 C at 1.60 to 1.65 Å and 5 B at 1.74 to 1.83 Å. B4 has 2 C at 1.42 and 1.43 Å (179° apart). B5 has 6 B at 1.73 to 1.83 Å. B8 has 5 B at 1.73 to 1.80 Å and 1 C at 1.76 Å. C1 has 6 B (1 at 1.65, 1 at 1.73 and 4 at 1.76 Å). C2 and C3 have 4 B at 1.42 to 1.61 Å.", "Formation energy: −0.129 eV per atom, from α-rhombohedral B (space group R-3m) and graphite (space group P6_3/mmc).", "Magnetism: no moments survive from a start with parallel spins.", "Band gap (SCAN): 3.24 eV, indirect, from the zone-boundary point k = (1, 0, 0) to the zone-boundary point k = (0, 0, 0.5). The least direct gap is 3.59 eV, at the zone-boundary point k = (1, 0, 0). Here k is in the reciprocal axes of the conventional cell."]}, "run_times": {"this_calculation": ["The learned potential PET-MAD, first guess at the structure, which DFT may not use (15 atoms): 10 s on 4 vCPUs (AMD EPYC).", "VASP, SCAN single point, 2 runs (15 atoms): 73 s (48 k-points, spin-polarised, light settings) and 82 s (189 k-points) on 4 vCPUs (Intel Xeon).", "The learned potential PET-OMat, finite-difference Hessian to precondition DFT's relaxation (15 atoms): 10 s on 4 vCPUs (AMD EPYC).", "VASP, SCAN relaxation (15 atoms, 48 k-points, 4 steps): 2.8 min on 4 vCPUs (Intel Xeon).", "VASP, SCAN single point with band energies (15 atoms, 80 k-points, bands at 174 k-points): 6.1 min on 4 vCPUs (Intel Xeon).", "Together these used 47 vCPU-minutes."]}}